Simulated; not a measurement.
{"formula": "Eu2OCl3", "space_group": "C2/m", "property": "Mössbauer parameters", "of": {"nucleus": "151Eu"}, "method": {"name": "r²SCAN", "program": "dft", "known_error": "In our tests its isomer shifts missed 26 measured ones by 1.3 mm/s on average, of a range of 14."}, "notes": ["The parameters are for atoms at rest. Velocities are for the γ ray of 21.54 keV. The coupling is eQVzz, for the ground level's tabulated quadrupole moment Q of +903 mb (Stone, IAEA, INDC(NDS)-0833, 2021). A site's number counts its element's sites in the structure's order.", "The isomer shift is against EuF₃, from the density at the nucleus by a straight line that is fitted to the measured shifts of 26 sites. It spreads the shifts of Eu(II) about half as widely again as they are measured. For Eu(III) it has held only in oxides and a fluoride. Beside Cl and Br, r²SCAN left that ion partly divalent, and its shift 4 mm/s too low. We haven't compared this nucleus's calculated couplings with measured ones.", "Spin–orbit coupling is left out, which can move the gradients at and beside Eu. In our tests it moved some heavy elements' by next to nothing, and Bi's in Bi₂Se₃ by over half.", "The gradients are those of the magnetic state, whose order, uneven filling of the orbitals or slight distortion can give a site a gradient or an asymmetry that the structure's symmetry forbids.", "In a metal, Eu that is really trivalent or of intermediate valence can come out too nearly divalent, with a shift that is several mm/s too low.", "The remaining notes are on the crystal's structure and ground state.", "r²SCAN can make the volume of a compound of divalent Eu 5% too small. It also binds trivalent Eu too weakly, by about 0.6 eV for each Eu atom beyond its usual error, in our test against measurement.", "r²SCAN can choose the wrong magnetic order in a metal."], "caution": "The crystal's structure or ground state is in some doubt; see the notes after the results.", "values": {"sites": {"Eu1": {"isomer_shift_mm_per_s": -5.3, "quadrupole_coupling_mm_per_s": null}, "Eu2": {"isomer_shift_mm_per_s": -6.5, "quadrupole_coupling_mm_per_s": null}}, "mean_isomer_shift_mm_per_s": -5.9}, "structure": {"cell": {"a": 15.719, "b": 4.049, "c": 10.457, "beta": 117.37}, "sites": [["Eu", "4i", 0.0936, 0, 0.446], ["Eu", "4i", 0.3633, 0, 0.2008], ["O", "4i", 0.0719, 0, 0.6511], ["Cl", "4i", 0.161, 0, 0.0083], ["Cl", "4i", 0.2739, 0, 0.3849], ["Cl", "4i", 0.4466, 0, 0.7592]], "relaxed_in": "r²SCAN", "starting_structure": "a guess, made by putting other elements into another crystal's structure, and relaxing or resizing it with learned potentials"}, "ground_state": {"method": "r²SCAN", "program": "dft", "energy_above_hull_meV_per_atom": 12, "magnetic_order": "ferromagnetic", "kind_of_order_is_decided_in_this_method": false}, "notes_on_the_results": {"notes": ["At Eu1 the calculation gives a quadrupole coupling eQVzz of −12.22 mm/s, from Vzz = −9.72 at 45° to its shortest bond (to O) and η = 0.59, with Vzz in 10²¹ V/m².", "At Eu2 the calculation gives a quadrupole coupling eQVzz of −5.39 mm/s, from Vzz = −4.29 along b and η = 0.88, with Vzz in 10²¹ V/m².", "No quadrupole coupling is given as a value, since the f shell isn't half full, and this calculation can't be relied on for which of its orbitals are filled.", "No hyperfine field is given, since in our tests at Eu and Gd its contact part was 3 to 8 times the whole measured field.", "The remaining notes are on the crystal's structure and ground state.", "Its Eu has a moment of about 6 μB, which marks it as trivalent, or nearly so. The real trivalent ion has no moment in its ground state, since its orbital moment, which is left out here, cancels its spin. r²SCAN also puts its one empty majority-spin 4f level at or just above the Fermi level, which closes any real gap or makes it far too narrow.", "The magnetic order is undecided, since the lowest states are too close to rank with confidence.", "r²SCAN puts europium's filled 4f states too high, which often closes a gap, and then makes its magnetic order unreliable. In that functional the crystal's electrons nearly fill whole bands, so the real one may well be a semiconductor."]}, "run_times": {"this_property": ["r²SCAN single point with electric field gradients, 2 runs (12 atoms, spin-polarised): 2.3 min (735 k-points) and 2.8 min (288 k-points) on 16 vCPUs."]}}